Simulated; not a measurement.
{"fragment": "SiH3SiH2SiH2", "formula": "Si3H7", "covered_by": "(Cp)*, 3 in the cell, or 1.9 a nm²", "abbreviations": {"Cp": "cyclopentadienyl, C5H5"}, "face": "NiSi(111)", "about": "Part of a network of reactions for the thermal atomic layer deposition of NiSi on itself. The slab was cut from the crystal at rev-vdW-DF2's lattice (a = 5.156, b = 3.364, c = 5.600 Å), and is 8.2 Å thick, with its lowest 57% of atoms held and Ni and Si outermost. In rev-vdW-DF2 it had the lowest surface energy, by only 1 to 3%, of 39 endings of 9 low-index faces that aren't polar, each in its smallest cell, at chemical potentials midway between those of the film's equilibria with its two neighbouring solids. In rev-vdW-DF2's tests of this slab with Cl, CO and an adatom, a finer k-mesh than the energies' moved an energy of adsorption by up to 0.01 eV (0.8%), a wider cell (where the site was the same) by 0.009 eV (0.7%), and more held layers by 0.03 eV (2.3%), where the percentages are of those energies' mean size.", "method": "Plane-wave PAW DFT in our DFT code. rev-vdW-DF2 made the structures and vibrations, from starts that learned potentials proposed, and r²SCAN+rVV10, optB88-vdW and RPBE are single points on those structures. optB88-vdW is close kin to rev-vdW-DF2, so their agreement shows little. RPBE has no dispersion, so it binds large fragments too weakly, to the slab and to each other. A star marks what is adsorbed. Energies are electronic, with no zero-point energy unless they say so. PET-MAD ran with D3 dispersion. The slab is Ni56Si64, with its lowest 68 atoms held, in a cell of 1.54 nm² by 27.5 Å, with a dipole correction. Its k-mesh is 2×2 shifted for structures and 3×3 shifted for energies, which are extrapolated from a Gaussian smearing of 0.2 eV. Each energy had a search for lower electronic states. rev-vdW-DF2's also tested for a magnet, and the other methods have spin only where it found one. In a bond or a structure the slab's atoms are marked (s) and the layer's (l), and z is from the slab's highest atom under the layer alone. Atoms count as bonded within 1.22 times the sum of their covalent radii plus 0.1 Å, and hollows of different stacking aren't told apart. Wavenumbers are with the slab held still, so by the reduced mass the stretch of a bond to one of its atoms is too low, by up to about half where that atom is much the lighter. The layer is held still too, so the stretch of a heavy atom's bond to one of its light atoms can be several times too low. The layer's copies are spectators, and whatever the equation names is added to them. Every structure has that same count, which stay whole on the slab but are arranged anew, and its energy is taken against the layer alone, as its own search arranged it, which needn't be the lowest way. What is added can squeeze the spectators into the rest of a small cell, which can cost more than on a wide face at this coverage. Only a metal atom that is added, bare or in a complex, may bond to spectators, and not if one of its ligands is their like. Any other bond to one counts as another species, and so as another step. Whether such a layer would form, or last at a process's temperature, isn't tested here.", "the_layer_alone_in_rev-vdW-DF2": {"copies_by_their_bonds": {"C to 1 Si (×3)": 3}}, "known_errors": ["Against 9 binding energies of H, O and small molecules on Ru, Rh and Ir, derived from measurements, the mean absolute error was 0.33 eV (29% of the mean size) in rev-vdW-DF2, 0.49 (43%) in r²SCAN+rVV10, 0.33 (29%) in optB88-vdW and 0.29 (25%) in RPBE. In rev-vdW-DF2, all of them were too strong. RPBE's error is mostly that of NH₃ and two alkanes, which it binds too weakly or not at all. In rev-vdW-DF2, 7 differences between them of over 0.2 eV (0.61 on average) were 25% off, and 100% had the right sign. So rev-vdW-DF2 missed our pass mark (0.2 eV and 25%, with differences under 50% off and 85% right in sign). Trends between faces are barely tested. No measured case had a halogen, a precursor or a large ligand, or was on Mo or a compound.", "That check is of clean faces. Among spectators only two values were checked, water's binding among O on Ru and CO's barrier to burning among O on Rh (with 0.44 of a layer, against the measured 0.5), and the mean absolute error was 0.18 eV (20% of the mean size) in rev-vdW-DF2, 0.33 (37%) in r²SCAN+rVV10, 0.18 (21%) in optB88-vdW and 0.27 (30%) in RPBE. These are too few for a pass.", "A lower arrangement may exist. A fragment that is no step's reactant has seldom had such a start.", "Of 161 random states and tops on covered faces, a search twice as long from another seed found one lower by over 0.1 eV for 29 (18%), by 1.12 eV at most, and only a higher one for 25. It found one for 1 of the 2 that had none.", "In 14 random cases with no spin in the narrower cells, VASP's r²SCAN+rVV10 gave the saddles' heights over their two ends within 0.008 eV of this program's on average (1.0% of their mean size), and 0.04 eV at worst."], "search": "The learned potential PET-MAD relaxed 120 starts, and then 64 changes to the lowest. Some were set aside, as it bonded to a spectator (8 starts); it broke up (4 starts). Another learned potential relaxed the lowest again. DFT relaxed 4 of the proposed structures.", "reaction": "3 SiH4(g) → SiH3SiH2SiH2* + 2.5 H2(g)", "its_energy_eV": {"covered": {"rev-vdW-DF2": -1.13, "r²SCAN+rVV10": -1.18, "optB88-vdW": -1.24, "RPBE": -0.11, "range": "1.13 eV, 123% of their mean size (0.11 eV without RPBE)", "signs": "agree"}, "clean": {"rev-vdW-DF2": -1.06, "r²SCAN+rVV10": -1.17, "optB88-vdW": -1.0, "RPBE": -0.12}}, "rise_from_the_clean_face_eV": {"rev-vdW-DF2": -0.07, "r²SCAN+rVV10": -0.01, "optB88-vdW": -0.24, "RPBE": 0.01, "range": "0.25 eV, of values near zero (0.23 eV without RPBE)", "signs": "too near zero to tell"}, "in_rev-vdW-DF2": {"bonded": "Si to 1 Si", "bonded_on_the_clean_face": "Si to 1 Ni and 1 Si; H to 1 Ni", "bonds_to_the_slab_Å": {"Si1–Si(s)": [2.36]}, "own_bonds_Å": {"Si1–H2": 1.5, "Si1–H3": 1.5, "Si1–Si4": 2.35, "Si4–H5": 1.5, "Si4–H6": 1.5, "Si4–Si7": 2.36, "Si7–H8": 1.5, "Si7–H9": 1.5, "Si7–H10": 1.5}, "bader_charge_e": -0.12, "bader_charges_e": {"Si1": 1.26, "Si4": 1.24, "Si7": 1.9}, "work_function_eV": {"the_layer_alone": 3.72, "with_it": 4.06}, "wavenumbers_cm-1": "47 58 64 85 102 126 145 257 359 364 397 448 488 505 593 629 670 705 853 878 900 902 914 2078 2098 2105 2115 2122 2131 2139", "to_the_nearest_spectators_Å": ["H2–H(l) 2.34", "Si7–H(l) 3.07", "Si7–H(l) 3.21"], "structure_Å": "Si1 0.00 0.00 2.31; H2 1.04 0.86 2.98; H3 -1.30 0.74 2.45; Si4 -0.23 -1.99 3.54; H5 0.67 -3.06 3.01; H6 0.18 -1.75 4.97; Si7 -2.49 -2.68 3.61; H8 -2.83 -3.12 5.00; H9 -3.37 -1.51 3.27; H10 -2.82 -3.79 2.67; Si(s) 0.49 -0.41 0.04; H(l) 2.11 2.70 2.02; H(l) -0.71 -4.86 2.38; H(l) -5.45 -2.45 2.40"}, "notes": ["Some of the clean face's values are from a cell of another width."], "run_times": ["a search for a fragment's layers with the learned potential PET-MAD (200 atoms): 3,803 s on 16 vCPUs (AMD EPYC).", "anneals by molecular dynamics, and relaxations with a learned potential, and not DFT (150 atoms): 98 s on one shared H100.", "relaxations with a learned potential, and not DFT, 2 runs (150 to 160 atoms): 2 s each on one shared H100.", "rev-vdW-DF2 relaxation of a slab in our DFT code, 8 runs (150 to 160 atoms): 101 to 1,069 s each on 16 vCPUs (AMD EPYC, Intel Xeon).", "rev-vdW-DF2 single point on a slab in our DFT code, with a search for lower electronic states, 3 runs (150 to 160 atoms): 179 to 2,582 s each on 16 vCPUs (AMD EPYC, Intel Xeon).", "a search for a fragment's poses with the learned potential PET-MAD (130 atoms): 1,501 s on 16 vCPUs (Intel Xeon).", "a search for a fragment's poses among spectators with the learned potential PET-MAD (160 atoms): 1,822 s on 16 vCPUs (Intel Xeon).", "r²SCAN+rVV10 single point on a slab in our DFT code, with a search for lower electronic states, 2 runs (150 to 160 atoms): 307 to 413 s each on 16 vCPUs (AMD EPYC).", "optB88-vdW single point on a slab in our DFT code, with a search for lower electronic states, 2 runs (150 to 160 atoms): 80 to 88 s each on 16 vCPUs (AMD EPYC).", "RPBE single point on a slab in our DFT code, with a search for lower electronic states, 2 runs (150 to 160 atoms): 64 to 159 s each on 16 vCPUs (AMD EPYC, Intel Xeon).", "rev-vdW-DF2 force constants of an adsorbate by finite differences in our DFT code, 2 runs (160 atoms): 1,118 to 1,782 s each on 16 vCPUs (Intel Xeon)."]}